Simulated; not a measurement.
{"formula": "C15H12N4OS", "space_group": "P-1", "property": "effective masses", "method": {"name": "r²SCAN+rVV10 without spin–orbit coupling or phonons, as the bare bands' conductivity masses, averaged over each edge's carriers at 300 K", "program": "The DFT code and BoltzTraP2 26.3.1"}, "notes": ["A carrier's mass is the harmonic mean over directions.", "The distance to the next band is the least at one k-point, among the states within 0.1 eV of the edge.", "Values are capped at 50 mₑ. A heavier mass is only rough, and the interpolation's noise can make it far too light.", "Coordinates of k are in the reciprocal axes of the conventional cell.", "The remaining notes are on the crystal's structure and ground state.", "In a crystal of molecules, the gap in r²SCAN+rVV10 was typically 35 to 45% narrower than by G₀W₀ in our tests."], "values": {"electron_mass_mₑ": 4.2, "electron_masses_by_direction_mₑ": {"at 17° from c": 1.9, "at 22° from a": 8.8, "at 21° from the normal to the ac plane": 11}, "electron_density_of_states_mass_mₑ": 4.3, "effective_density_of_conduction_states_at_300_K_per_cm3": 2.2e+20, "conduction_bottom_at": "Γ", "distance_to_the_next_conduction_band_eV": 0.02, "hole_mass_mₑ": 6.9, "hole_masses_by_direction_mₑ": {"along a": 2.5, "at 14° from the normal to the ab plane": 32, "at 25° from the normal to the ac plane": "over 50"}, "hole_density_of_states_mass_mₑ": 8.2, "effective_density_of_valence_states_at_300_K_per_cm3": 5.9e+20, "valence_top_at": "zone-boundary point k = (0, 0, 0.5)", "distance_to_the_next_valence_band_eV": 0.28}, "structure": {"cell": {"a": 7.039, "b": 7.278, "c": 13.865, "alpha": 75.19, "beta": 78.63, "gamma": 64.75}, "sites": [["C", "2i", 0.1666, 0.2651, 0.177], ["C", "2i", 0.2016, 0.0125, 0.342], ["C", "2i", 0.2203, 0.8991, 0.439], ["C", "2i", 0.2407, 0.0077, 0.0754], ["C", "2i", 0.2431, 0.9184, 0.2593], ["C", "2i", 0.2473, 0.2224, 0.6021], ["C", "2i", 0.2476, 0.1215, 0.809], ["C", "2i", 0.2507, 0.0512, 0.9123], ["C", "2i", 0.2816, 0.6863, 0.454], ["C", "2i", 0.2815, 0.9741, 0.7531], ["C", "2i", 0.2855, 0.8453, 0.9596], ["C", "2i", 0.3094, 0.7043, 0.2747], ["C", "2i", 0.3157, 0.7677, 0.7991], ["C", "2i", 0.3197, 0.7008, 0.9017], ["C", "2i", 0.3291, 0.5908, 0.3723], ["H", "2i", 0.085, 0.325, 0.6222], ["H", "2i", 0.126, 0.5491, 0.1223], ["H", "2i", 0.1898, 0.9731, 0.5021], ["H", "2i", 0.1855, 0.3032, 0.9894], ["H", "2i", 0.2233, 0.2803, 0.775], ["H", "2i", 0.2717, 0.2231, 0.5219], ["H", "2i", 0.2977, 0.596, 0.5295], ["H", "2i", 0.3387, 0.6624, 0.7509], ["H", "2i", 0.3454, 0.6302, 0.2113], ["H", "2i", 0.3501, 0.5409, 0.9364], ["H", "2i", 0.3578, 0.2748, 0.6202], ["H", "2i", 0.3838, 0.4239, 0.3837], ["O", "2i", 0.2874, 0.0146, 0.6511], ["N", "2i", 0.1476, 0.4152, 0.1029], ["N", "2i", 0.2169, 0.0613, 0.168], ["N", "2i", 0.2242, 0.1513, 0.9886], ["N", "2i", 0.2779, 0.8223, 0.0623], ["S", "2i", 0.1323, 0.2776, 0.3052]], "relaxed_in": "r²SCAN+rVV10", "starting_structure": "a measured one from the Crystallography Open Database"}, "ground_state": {"method": "r²SCAN+rVV10", "program": "dft", "energy_above_hull_meV_per_atom": 222, "magnetic_order": "none"}, "notes_on_the_results": {"notes": ["Holes, whose edge lies at the zone-boundary point k = (0, 0, 0.5): 2.50 mₑ along a, 32.5 at 14° from the normal to the ab plane and 780 at 25° from the normal to the ac plane, with a harmonic mean of 6.95. Their density-of-states mass, with all bands and valleys, is 8.24 mₑ. At the edge's own wavevector, the next band lies 0.43 eV lower. Among the states within 0.1 eV of the edge, that vertical distance falls to about 0.28 eV.", "The remaining notes are on the crystal's structure and ground state.", "Its volume ends 6% smaller than in the measured structure from which it began. The calculation leaves out thermal and zero-point expansion."], "on_the_method": {"known_error": "We have no test on crystals of molecules or on bands as narrow as its electrons' and holes', whose masses depend strongly on the functional, and whose real carriers often hop as small polarons."}}, "run_times": {"this_property": ["r²SCAN+rVV10 single point with band energies, 5 runs (66 atoms, 18 k-points): from 13 s (bands at 52 k-points) to 3.1 min (bands at 320 k-points) on 16 vCPUs, summing to 8.6 min.", "BoltzTraP2, band interpolation and Boltzmann transport (66 atoms, 7 bands, 437 irreducible k-points): 6 s on 4 vCPUs (AMD EPYC).", "Together these used 2.3 vCPU-hours."]}}